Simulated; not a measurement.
{"formula": "CaAl7", "space_group": "Fm-3m", "property": "plasma frequency and Fermi velocity", "method": {"name": "r²SCAN", "program": "The DFT code and BoltzTraP2 26.3.1", "known_error": "In our tests on 28 metals, its plasma frequencies missed the measured ones by 13% in the median and were mostly too high, most of all in the magnets Fe and FeSn, at 1.7 and 2.6 times the measured."}, "notes": ["BoltzTraP2 interpolated the bands from 2168 irreducible k-points. The sums over the Fermi surface are at 300 K, without spin–orbit coupling. The plasma frequency is Drude's, unscreened. All electrons are taken to have one mean free path λ, which isn't calculated. Correlations that make electrons heavier are left out."], "values": {"plasma_frequency_eV": 7.4, "rms_fermi_velocity_1e5_m_per_s": 10.3, "resistivity_times_mean_free_path_1e-16_ohm_m2": 10.0}, "structure": {"cell": {"a": 8.301}, "sites": [["Ca", "4a", 0, 0, 0], ["Al", "4b", 0.5, 0.5, 0.5], ["Al", "24d", 0, 0.25, 0.25]], "relaxed_in": "r²SCAN", "starting_structure": "a calculated one from the Alexandria database"}, "ground_state": {"method": "r²SCAN", "program": "dft", "energy_above_hull_meV_per_atom": 147, "magnetic_order": "none"}, "notes_on_the_results": {"notes": ["On their own k-mesh, these sums have 0.35 states per eV and atom at the Fermi level."]}, "run_times": {"this_property": ["r²SCAN single point with band energies, 3 runs (8 atoms, 7×7×7 k-mesh): from 7 s (bands at 145 k-points) to 10 s (bands at 56 k-points) on 4 vCPUs (Intel Xeon), summing to 25 s.", "r²SCAN single point with band energies, 8 runs (8 atoms, 7×7×7 k-mesh): from 5 s (bands at 320 k-points) to 15 s (bands at 2,168 k-points) on 16 vCPUs (Intel Xeon), summing to 64 s.", "BoltzTraP2, band interpolation and Boltzmann transport, 6 runs (8 atoms, 6 bands): from 10 s (29 irreducible k-points) to 73 s (2,168 irreducible k-points) on 4 vCPUs (Intel Xeon), summing to 2.4 min.", "Together these used 28 vCPU-minutes."]}}